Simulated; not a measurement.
{"formula": "Ba2InSn", "space_group": "P2_1/m", "property": "surface energy and band edges", "of": {"face": "(1 0 0)", "termination": "Sn, with Ba at 0.38 Å beneath it as cut"}, "method": {"name": "r²SCAN on a slab, with HSE06 for the band edges that are marked so", "program": "dft", "known_error": "Magnets with a gap are untested, and on ten faces of other crystals ionisation energies were on average 0.8 eV too low in r²SCAN and 0.4 eV off in HSE06, and up to 1.7 and 1.1 too low."}, "notes": ["The slab was started in the crystal's magnetic order, and no other was tried at the face.", "The band edges given are the crystal's own.", "The surface stress is rough: in our test on one face of a metal, it went from 0.8 to 1.9 N/m with the mesh and the thickness.", "The slab's atoms weren't shaken in DFT, so any distortion that orders the orbitals at the face may have been missed. In our tests with a U on six faces whose ions have a choice of orbitals, shaking lowered two surface energies, by 12 and 23%.", "The slab is bare and stoichiometric. A learned potential (PET-OMat) chose its cut and starting positions, from which r²SCAN relaxed it, with its middle held. A reconstruction may have been missed.", "The values leave out spin–orbit coupling.", "The remaining notes are on the crystal's structure and ground state.", "r²SCAN can choose the wrong magnetic order, or give one to a crystal that really has none."], "caution": "Some of these results are doubtful; see the notes after them.", "structure": {"cell": {"a": 7.024, "b": 4.8, "c": 10.197, "beta": 107.7}, "sites": [["Ba", "2e", 0.2026, 0.25, 0.43], ["Ba", "2e", 0.7104, 0.25, 0.9314], ["In", "2e", 0.6434, 0.25, 0.2849], ["Sn", "2e", 0.1462, 0.25, 0.7853]], "relaxed_in": "r²SCAN", "starting_structure": "a calculated one from the Alexandria database", "slab": {"atoms": 24, "thickness_A": 20.1, "surface_cell": {"a": 4.8, "b": 10.2, "gamma": 90.0}}}, "values": {"surface_energy_J_per_m2": 0.62, "ionisation_energy_eV": 3.12, "electron_affinity_eV": 2.91, "ionisation_energy_hse06_eV": 3.07, "electron_affinity_hse06_eV": 2.8, "work_function_eV": 2.94, "gap_at_face_eV": 0.0, "tensile_surface_stress_averaged_over_directions_N_per_m": -0.1, "outer_atoms_move_out_from_slab_middle_A": {"Sn": -0.41}}, "ground_state": {"method": "r²SCAN", "program": "dft", "energy_above_hull_meV_per_atom": 17, "magnetic_order": "antiferromagnetic"}, "notes_on_the_results": {"notes": ["The slab has no gap. That may be because its faces have states of their own, but also because its d or f electrons have filled other orbitals than in the crystal, so all its values are doubtful.", "HSE06 was run on a mesh that is coarse for a slab with no gap, so its band edges are less sure.", "The cut breaks 12.3 Ba–Sn (3.65 to 3.79 Å) bonds per nm², besides 8.2 Ba–Ba (4.29 to 4.56 Å) and 4.1 Ba–In (3.75 Å) contacts, for the two new faces together.", "Another cut of this face gives 0.59 J/m².", "The remaining notes are on the crystal's structure and ground state.", "In r²SCAN, a gap as narrow as this crystal's is often half the real one, or less."]}, "run_times": {"this_property": ["The learned potential PET-OMat, first guess at the structure, which DFT may not use (8 atoms): 9 s on 4 vCPUs (Intel Xeon).", "The learned potential PET-OMat, screening and relaxations of candidate slabs, 3 runs (at most 96 atoms): from 32 s (1 face) to 2.1 min (14 faces) on 16 vCPUs (AMD EPYC), summing to 3.4 min.", "r²SCAN relaxation in a fixed cell, 10 runs (spin-polarised, cell with vacuum): from 25 s (16 atoms, 15 k-points, 4 steps) to 1.7 min (24 atoms, 15 k-points, 4 steps) on 16 vCPUs, summing to 9.2 min.", "r²SCAN single point, 12 runs (spin-polarised): from 14 s (8 atoms, 108 k-points) to 86 s (16 atoms, 24 k-points, cell with vacuum) on 16 vCPUs, summing to 9.0 min.", "r²SCAN single point, 6 runs (spin-polarised): from 76 s (8 atoms, 96 k-points) to 2.2 min (16 atoms, 12 k-points, cell with vacuum) on 4 vCPUs (Intel Xeon), summing to 9.8 min.", "r²SCAN single point with band energies, 4 runs (24 atoms, spin-polarised, cell with vacuum): from 82 s to 1.9 min (both of those: 18 k-points, bands at 18 k-points) on 16 vCPUs (AMD EPYC), summing to 6.3 min.", "r²SCAN single point with band energies, 2 runs (8 atoms, bands at 1 k-point, spin-polarised): 42 s (30 k-points) and 68 s (60 k-points) on 4 vCPUs (Intel Xeon).", "HSE06 single point with band energies, 3 runs (8 atoms, 30 k-points, spin-polarised): from 34 s (bands at 6 k-points) to 71 s (bands at 14 k-points) on 16 vCPUs, summing to 2.5 min.", "HSE06 single point, 5 runs (16 atoms, spin-polarised, cell with vacuum): from 98 s to 2.2 min (both of those: 12 k-points) on 16 vCPUs, summing to 9.2 min.", "Together these used 11 vCPU-hours.", "These runs were for 5 cuts of its faces together."]}}